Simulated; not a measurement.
{"formula": "MgMnSnS4", "space_group": "Imma", "property": "band gap", "method": {"name": "HSE06, without phonons or spin–orbit coupling", "program": "dft", "known_error": "In our tests on eight chalcogenides of divalent manganese, HSE06 missed the measured gap by 0.3 eV on average, and was about 1 eV too narrow in the one oxide."}, "notes": ["Whether the gap is direct is judged in the zone of the magnetic cell, which is twice as large as the crystal's primitive cell and folds its bands.", "HSE06 can hold up moments and open a false gap in a compound that is really a metal, as many with one d electron or a mixed valence are.", "HSE06 with spin–orbit coupling isn't set up here for magnets.", "Spin–orbit coupling, which is left out, may change this gap.", "The remaining notes are on the crystal's structure and ground state.", "r²SCAN can give a metal moments that are too large, or that the real one lacks, and can choose the wrong order."], "caution": "The crystal's structure or ground state is in some doubt; see the notes after the results.", "structure": {"cell": {"a": 7.475, "b": 7.615, "c": 10.586}, "sites": [["Mg", "4e", 0, 0.25, 0.6424], ["Mn", "4c", 0.25, 0.25, 0.25], ["Sn", "4a", 0, 0, 0], ["S", "8h", 0, 0.0211, 0.2375], ["S", "8i", 0.2387, 0.25, 0.0049]], "relaxed_in": "r²SCAN", "starting_structure": "a calculated one from the Alexandria database"}, "values": {"band_gap_eV": 0.59, "gap_type": "direct", "least_direct_gap_eV": 0.59, "band_gap_with_spin_orbit_eV": null}, "ground_state": {"method": "r²SCAN", "program": "dft", "energy_above_hull_meV_per_atom": 37, "band_gap_eV": 0.0, "band_gap_with_spin_orbit_eV": 0.0, "magnetic_order": "antiferromagnetic"}, "notes_on_the_results": {"notes": ["The structure was relaxed as a metal's, since r²SCAN leaves it no gap.", "The remaining notes are on the crystal's structure and ground state.", "The ground state's bands, in r²SCAN, touch or overlap only slightly, and that functional can close a real gap."]}, "run_times": {"this_property": ["HSE06 single point with band energies, 2 runs (28 atoms, 36 k-points, spin-polarised): 1.7 min (bands at 5 k-points) and 1.8 min (bands at 7 k-points) on 32 vCPUs (AMD EPYC).", "PBEsol+U single point, 2 runs (28 atoms, 4 k-points, spin-polarised): 15 s each on 4 vCPUs (AMD EPYC).", "PBEsol+U search for the lowest filling of the orbitals (28 atoms, 4 k-points, spin-polarised, light settings): 32 s on 4 vCPUs (AMD EPYC).", "HSE06 single point with band energies (28 atoms, 36 k-points, bands at 7 k-points, spin-polarised): 14 min on 32 vCPUs (AMD EPYC).", "Together these used 9.3 vCPU-hours."]}}